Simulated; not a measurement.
{"formula": "Li4Ta3NbO12", "space_group": "R3", "property": "surface energy and band edges", "of": {"face": "(1 0 -1 1)", "terminations": ["TaO2, with LiO at 0.63 Å, TaO2 at 1.10 Å, LiO at 1.72 Å and TaO2 at 2.19 Å beneath it as cut", "LiO, with NbO2 at 0.63 Å beneath it as cut"]}, "method": {"name": "r²SCAN on a slab", "program": "dft"}, "notes": ["The slab's two sides differ, so its energy and stress are their means, and any pair of numbers is in the order of the terminations.", "The slab is bare and stoichiometric. A learned potential (PET-OMat) chose its cut.", "The values leave out spin–orbit coupling.", "The remaining notes are on the crystal's structure and ground state.", "In a wide-gap oxide of Ti, V, Nb, Ta, Mo or W, the gap in r²SCAN is typically 0 to 15% below the measured edge of absorption, by our tests."], "caution": "Some of these results are doubtful; see the notes after them.", "values": {"mean_surface_energy_J_per_m2": null, "ionisation_energy_eV": null, "electron_affinity_eV": null}, "structure": {"cell": {"a": 5.136, "c": 27.638}, "sites": [["Li", "3a", 0, 0, 0], ["Li", "3a", 0, 0, 0.2489], ["Li", "3a", 0, 0, 0.4987], ["Li", "3a", 0, 0, 0.7482], ["Ta", "3a", 0, 0, 0.1405], ["Ta", "3a", 0, 0, 0.3905], ["Ta", "3a", 0, 0, 0.8904], ["Nb", "3a", 0, 0, 0.6402], ["O", "9b", 0.0459, 0.7025, 0.3567], ["O", "9b", 0.0469, 0.3439, 0.1067], ["O", "9b", 0.0469, 0.3436, 0.6066], ["O", "9b", 0.0471, 0.703, 0.8567]], "relaxed_in": "r²SCAN", "starting_structure": "an ordered model of a disordered alloy, made by putting other elements into a structure from the Materials Project or the Crystallography Open Database and relaxing it with the learned potential PET-OMat", "slab": {"atoms": 100, "thickness_A": 22.0, "surface_cell": {"a": 5.14, "b": 9.68, "gamma": 105.4}}}, "ground_state": {"method": "r²SCAN", "program": "dft", "energy_above_hull_meV_per_atom": 1, "magnetic_order": "none"}, "notes_on_the_results": {"notes": ["As cut, the slab has an electric field inside, from a polar cut or from charge that passes between its sides, and it wasn't relaxed. Another termination of this face needn't have one. Such a field tilts a slab's levels, and makes its energy depend on its thickness. So its figures are unreliable, and none is given as a value.", "The cut breaks 14.6 Li–O (2.04 to 2.26 Å), 6.3 Ta–O (1.90 to 2.09 Å) and 4.2 Nb–O (1.90 to 2.09 Å) bonds per nm², for the two new faces together."], "on_the_method": {"known_error": "None applies, since it gives no value."}}, "run_times": {"this_property": ["The learned potential PET-OMat, first guess at the structure, which DFT may not use (20 atoms): 8 s on 4 vCPUs (AMD EPYC).", "The learned potential PET-OMat, screening and relaxations of candidate slabs, 7 runs: from 2.2 min (at most 128 atoms, 1 face) to 15 min (at most 128 atoms, 14 faces) on 16 vCPUs, summing to 43 min.", "r²SCAN single point, 24 runs: from 11 s (60 atoms, 3 k-points, cell with vacuum) to 11 min (160 atoms, 44 k-points, cell with vacuum) on 16 vCPUs (AMD EPYC), summing to 61 min.", "r²SCAN single point, 5 runs (20 atoms): from 17 s (56 k-points) to 25 s (72 k-points) on 4 vCPUs (AMD EPYC), summing to 1.9 min.", "r²SCAN relaxation in a fixed cell, 2 runs (8 k-points, cell with vacuum): 51 s (60 atoms, 9 steps) and 2.2 min (100 atoms, 11 steps) on 16 vCPUs (AMD EPYC).", "r²SCAN single point with band energies (100 atoms, 8 k-points, bands at 22 k-points, cell with vacuum): 1.9 min on 16 vCPUs (AMD EPYC).", "r²SCAN single point with band energies (20 atoms, 32 k-points, bands at 1 k-point): 8 s on 4 vCPUs (AMD EPYC).", "HSE06 single point with band energies (20 atoms, 32 k-points, bands at 4 k-points): 25 s on 16 vCPUs (AMD EPYC).", "HSE06 single point (60 atoms, 3 k-points, cell with vacuum): 6.6 min on 16 vCPUs (AMD EPYC).", "Together these used 31 vCPU-hours.", "These runs were for 7 cuts of its faces together."]}}